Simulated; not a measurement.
{"formula": "PrErH2Cl4", "space_group": "P-6m2", "property": "point defect", "of": {"defect": "Er on Pr's site"}, "method": {"name": "HSE06 supercell at one k-point, with the atoms held where r²SCAN+rVV10 left them after a search in PBEsol, and corrected for its size, with the 4f electrons of Er held in the core, as many as Er³⁺ has", "program": "VASP 6.6.1, with our DFT code for the band gap and the permittivities, and pydefect 0.10.1 for the correction", "known_error": "This sort of defect wasn't checked systematically, but donors' levels deeper than 0.1 eV were 0.3 eV from measured ones on average, and anion vacancies' 0.5 eV; any level at which the 4f shell of Er gains or loses an electron is missing, and so is any charge that needs one; it binds localised holes less deeply than our study in r²SCAN, by up to 2 eV in the widest gaps."}, "notes": ["Charges from +2 to −2 were calculated, in a supercell of 56 atoms whose images lie 10.1 Å apart. There, at one mean-value k-point, away from Γ, VASP relaxed 14 defect structures with PBEsol, and then, with r²SCAN+rVV10, the best at each charge that the defect held. A relaxation stops, often at its first step in the second functional, once it is predicted to gain under 4 meV more in the first or 8 meV in the second, and that gain is counted. One that runs out of steps may have up to 50 meV left. The size correction (after Kumagai and Oba) uses a static permittivity of 3.8 to 8.7 by axis.", "An electron that might trap itself beside it wasn't sought. Only the nearest neighbours are listed, so longer bonds may be left out.", "The remaining notes are on the crystal's structure and ground state.", "Pr and Er are calculated as trivalent, with their 4f electrons held in the core, so those moments and levels are left out. Their PAW files are pslibrary's, regenerated with an added f projector that was set by agreement with VASP.", "The gap in r²SCAN+rVV10 is usually too narrow, but the 4f levels that are left out, above all Pr's and Tb's, can really lie inside a wide gap, and make the real one narrower still."], "caution": "Some of these results are doubtful; see the notes after them.", "values": {"host_band_gap_eV": 5.0, "stable_charges": [1, 0], "transition_levels": [{"charges": "+1/0", "above_valence_band_eV": 0.78, "below_conduction_band_eV": 4.22}]}, "structure": {"cell": {"a": 3.813, "c": 12.943}, "sites": [["Pr", "1a", 0, 0, 0], ["Er", "1b", 0, 0, 0.5], ["H", "1c", "1/3", "2/3", 0], ["H", "1f", "2/3", "1/3", 0.5], ["Cl", "2h", "1/3", "2/3", 0.3691], ["Cl", "2i", "2/3", "1/3", 0.1424]], "relaxed_in": "r²SCAN+rVV10", "starting_structure": "a calculated one from the Open Quantum Materials Database"}, "ground_state": {"method": "r²SCAN+rVV10", "program": "our DFT code", "energy_above_hull_meV_per_atom": 31, "magnetic_order_without_4f_moments": "none"}, "notes_on_the_results": {"notes": ["VASP then ran HSE06 on two of the defect's structures and on the perfect cell, with the atoms held. Those are the states that were stable in r²SCAN or might become so, and the hybrid hasn't tested any other charge. The valence-band top is the perfect cell's highest level, moved by r²SCAN's step from its k-point to the true top, and the gap of 5.0 eV is HSE06's by our DFT code. The 4f electrons of Pr and Er are held in the core, so any band edge, level or trapping that they would bring is left out.", "As the Fermi level rises through the gap, the defect's charge goes from +1 to 0. (+1/0) lies 0.78 eV above the valence-band top and 4.22 eV below the conduction-band bottom. No negative state was found to be stable in the gap.", "Counting from the valence-band top, the study from r²SCAN+rVV10's energies, in the same gap, has (+1/0) at 1.06 eV. That study's energy at a charge of +1 isn't plain r²SCAN's, whose self-interaction tends to spread a carrier. The trapped hole's energy is taken from its orbital, as calculated in the same structure without that carrier.", "At a charge of 0, it has 3 H at 2.11 Å and 6 Cl at 2.76 Å, where Pr had 3 H at 2.20 Å and 6 Cl at 2.87 Å. At a charge of +1, with one unpaired electron and 45% of the atoms' spin on one H, it has 3 H at 2.12 Å and 6 Cl at 2.77 Å, where Pr had 3 H at 2.20 Å and 6 Cl at 2.87 Å.", "With self-interaction taken out, the study in r²SCAN traps a hole 1.06 eV from the valence-band top, at a charge of +1. Methods can differ by half an eV or more on such a carrier, even on one structure.", "HSE06 often makes so wide a gap too narrow, by a few tenths of an eV or, in the widest, by over 2 eV, so levels may lie further from one edge or both than is given, and one just inside the true gap may be missed."]}, "run_times": {"this_property": ["Our DFT code, r²SCAN single point, 2 runs (8 atoms): 4 s (72 k-points) and 5 s (300 k-points) on 4 vCPUs (AMD EPYC).", "Our DFT code, r²SCAN single point with band energies, 3 runs (8 atoms): from 8 s (72 k-points, bands at 8 k-points) to 15 s (72 k-points, bands at 64 k-points) on 4 vCPUs (Intel Xeon), summing to 31 s.", "Our DFT code, HSE06 single point with band energies (8 atoms, 50 k-points, bands at 1 k-point): 13 s on 16 vCPUs (AMD EPYC).", "Our DFT code, r²SCAN DFPT Γ-point phonons, permittivity and Born charges with their ground state (8 atoms, 72 k-points, 72-point k-mesh for the field's response in a reduced basis, 200-point k-mesh for the sum of the electric susceptibility): 1.7 min on 4 vCPUs (AMD EPYC).", "pydefect, finite-size charge corrections, 20 runs: 2 to 4 s each on 4 vCPUs, summing to 52 s.", "Its runs, timed or not, include those on the perfect crystal, and the semilocal search for the defect's structures."]}}